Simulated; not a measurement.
{"formula": "K2HF", "space_group": "R-3m", "property": "Bader charges", "method": {"name": "r²SCAN, with Bader's analysis of the density", "program": "our DFT code", "known_error": "In our tests on over 100 crystals, our DFT code's and VASP's mean charges of an element differed by 0.01 e in the median, and by about 0.3 e at most, in perchlorates, where our DFT code's match a calculation with all the electrons."}, "notes": ["A Bader charge is not an oxidation state: in a salt it's usually smaller, and in an alloy it also counts how the atoms share the space.", "Our own script averages the atoms' charges, and gives any maximum of the density on a bond between two like atoms of a non-metal or metalloid to those atoms.", "The remaining notes are on the crystal's structure and ground state.", "The gap in r²SCAN is typically 20 to 30% too narrow, by our tests."], "values": {"mean_charges_e": {"K": 0.83, "H": -0.77, "F": -0.88}, "mean_basin_volumes_Å3": {"K": 21.6, "H": 19.5, "F": 18.8}}, "structure": {"cell": {"a": 3.861, "c": 18.922}, "sites": [["K", "6c", 0, 0, 0.2459], ["H", "3a", 0, 0, 0], ["F", "3b", 0, 0, 0.5]], "relaxed_in": "r²SCAN", "starting_structure": "a calculated one from the Alexandria database"}, "ground_state": {"method": "r²SCAN", "program": "our DFT code", "energy_above_hull_meV_per_atom": 5, "magnetic_order": "none"}, "run_times": {"this_property": ["Our DFT code, r²SCAN single point with Bader charges (4 atoms, 500 k-points): 3 s on 4 vCPUs (Intel Xeon)."]}}